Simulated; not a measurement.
{"property": "core-level binding energies and their shifts (XPS)", "surface": "α-cristobalite SiO₂(101) with 4.9 single silanols per nm²", "species": "What this step leaves on the surface.", "step": "First ligand exchange, on α-cristobalite SiO₂(101) with 4.9 single silanols per nm²: Cu(acac)₂ binds at O–H and loses acac as Hacac", "equation": "O–H* + Cu(acac)₂ → O–Cu(acac)* + Hacac", "notation": "A star marks what is bound to the surface. acac is acetylacetonato.", "molecules": ["Cu(acac)₂, bis(acetylacetonato)copper", "Hacac, acetylacetone (enol)"], "structure_from": "r²SCAN+rVV10 in our DFT code relaxed it, after a search with a learned potential. In that functional the step's energy is +0.11 eV, where a negative one is downhill. That doesn't show that the step occurs, and the product may have lower forms.", "series": ["Core levels after a step on several surfaces: Cu(acac)₂ binds at X–H and loses acac as Hacac, changing the surface", "Core levels after a step on α-cristobalite SiO₂(101) with 4.9 single silanols per nm²: M(acac)₂ binds at O–H and loses acac as Hacac, changing the central atom M", "Core levels after a step on α-cristobalite SiO₂(101) with 4.9 single silanols per nm²: CuL₂ binds at O–H and loses L as HL, changing the ligand L"], "slab": "The slab was cut from the bulk crystal, with two sheets of tetrahedra. Its lowest layers are held at the bulk's places, and their cut bonds are capped with H. Its top was annealed with the learned potential PET-MAD-S 1.6, and r²SCAN+rVV10 then chose among several forms. Here its cell has 66 O, 32 Si, 22 H, Cu and 5 C in all, on 1.63 nm², which makes 0.61 of the added species per nm².", "definition": "A binding energy is the energy that takes one electron out of that atom's core shell, with the other electrons relaxed and the nuclei held, as in the main line of an X-ray photoelectron spectrum (XPS). It counts from the clean face's vacuum level, with the substrate's own lines held where they are on the clean face, as spectra are aligned in practice. A measured spectrum counts from the sample's Fermi level, and so lies several eV lower, so it's the distances between the lines here, the substrate's included, that compare with one. A shift is this line less the other, so that a positive one is a higher binding energy. Its initial-state part is the change in the depth of the shell's Kohn–Sham level without a hole, and its final-state part is the rest, which is negative where the hole is better screened. Satellites, multiplets and vibrations are left out.", "method": "Plane-wave PAW DFT in VASP 6.6.1, in r²SCAN, HSE06 and PBEsol, all on that one structure, with a cutoff of 450 eV, real-space projectors, Gaussian smearing of 0.05 eV, the Γ point, and the Coulomb kernel cut off across the vacuum. The PAW files are O, Si_GW, H, Cu and C. Each energy is the difference of two self-consistent total energies, with and without the hole (ΔSCF). The hole is spherical and has no spin, and the rest of the core is frozen. The runs are spin-polarised, with the total moment held at 1 μB. The electron leaves the slab. Our own classical correction turns the thin slab, with a hole in every cell, into a thick solid with one hole. It treats the hole as a charge in a layered dielectric (after Komsa and Pasquarello, Phys. Rev. Lett. 110, 095505, 2013), whose permittivity is the slab's own answer to a field in r²SCAN. With a hole the bands' fillings are held, with few or no empty bands, so VASP's warnings of too few bands and of their order are expected. The energy is minimised until a step gains under 3 meV, or for at most 21 steps (twice, if those still gain over 30), in PBEsol from the ground state's orbitals, and then in each other functional from the last one's. That aims at the state which grows out of the ground state, though where the hole pulls an empty level down, electrons can drift into it. Charges are Bader's, from critic2, and count the hole's own. They're only a rough guide to a shift, since a hole makes its atom's basin swell, and the border between two atoms of one element moves easily. So a species' gain of Bader electrons overstates what the hole draws from the slab, most of all where its atom is bonded to the surface. A bond here is a distance within about 0.4 Å of the sum of two covalent radii.", "scale": "The calculation gives only differences, so each functional is made to match one measured line of each element, which no shift depends on: Cu 2p3/2 at 932.7 eV from the Fermi level in copper (as given by the X-Ray Data Booklet), with HSE06 made to match r²SCAN on Cu(hfac)(vtms) gas instead; O 1s at 539.9 eV in H2O gas (as given by Ozaki et al., 2016); C 1s at 290.84 eV in CH4 gas (as given by Wang and Chong, 2025); Si 2p3/2 at 107.1 eV in SiH4 gas (our estimate from the 107.3 eV that Ozaki et al., 2016 give for Si 2p, which we take for the doublet's centre). ", "known_errors": "Our lab check was on OH, water and small molecules on oxides, half of them on TiO₂. r²SCAN missed 14 measured shifts between two lines of one element in one sample by 0.30 eV on average, or 11% of their mean size (HSE06 by 0.31 eV and PBEsol by 0.29 eV), and by 1.1 at most, and had the right sign in 14 of the 14 of 0.2 eV or more. It missed 4 distances between lines of unlike elements by 0.34 eV on average, or 0.16% (HSE06 by 0.26 eV and PBEsol by 0.53 eV), and by 0.5 at most. That met our own marks. It had no case like this one, with such a species on this sort of substrate, so these values' errors may be larger. A transition metal's own line in a compound is less sure: r²SCAN missed 6 measured shifts of Ti, Cr, Fe and Co between gases by 0.45 eV on average, or 18% (HSE06 by 0.30 eV). The scale of Cu is set in a metallic crystal, and carries over to other materials less well. On such scales r²SCAN's binding energies of gases were off from measurements by -0.1 to +0.1 eV for Sn, -1.2 to -0.3 eV for Ti, -1.1 to -0.3 eV for Cr, +0.3 to +0.4 eV for Fe and +0.2 to +0.9 eV for Co (at most 0.3%), and no other element was tested. A distance between such a line and another element's has that error too, and shifts between like compounds should be surer. On the molecules by which we chose the PAW files, r²SCAN's shifts differed on average from those of all-electron PySCF, whose whole core relaxes, by 0.09 eV for Cu (16%; 3 molecules; 0.10 eV in the final-state part alone), 0.03 eV for O (2%; 8 molecules; 0.05 eV in the final-state part alone), 0.05 eV for C (1%; 10 molecules; 0.03 eV in the final-state part alone) and 0.18 eV for Si (7%; 6 molecules; 0.11 eV in the final-state part alone). In tests on a few insulators and semiconductors, a line moved by 0.03 eV on average and 0.16 at most with the holes twice as far apart, at the same coverage (21 holes, in PBEsol); by 0.03 eV on average and 0.10 at most with a thicker slab (9 holes, in PBEsol); by 0.01 eV on average and 0.08 at most with a finer k-mesh (15 holes, in PBEsol); by 0.03 eV on average and 0.13 at most with a cutoff of 600 eV and exact projectors (9 holes, in r²SCAN). Between our thin slabs of one compound, the distance of the substrate's own lines from each other varies by up to about 0.4 eV (0.7 in SrTiO₃). No shift of a surface species from a free molecule was checked against measurements, and such a one also has the error of the face's vacuum level. The lines are for this coverage, and include the field of the species in the other cells. In three PBEsol tests outside metals, a quarter of the coverage moved a line by 0.14 to 0.37 eV, or 14 to 27% of the species' change to the vacuum level. A line also depends on its structure: bonds 0.02 Å shorter moved one molecule's Hf 4f by 0.22 eV.", "substrate": {"about": "Its own lines are of a hole on one atom near the clean slab's middle, which is only 4 Å under its outermost atoms, moved by their initial-state shifts to the mean of that element's atoms there.", "binding_energy_eV": {"Si 2p3/2": {"r²SCAN": 108.64, "HSE06": 108.69, "PBEsol": 108.4}, "O 1s": {"r²SCAN": 537.97, "HSE06": 537.95, "PBEsol": 537.94}}, "electronic_permittivity_in_the_slab's_middle_in_r²SCAN": 2.2, "change_of_the_vacuum_level_from_the_clean_face's_in_r²SCAN_eV": -0.78}, "lines": [{"line": "Cu 2p3/2", "atom": "Cu1", "which_is": "Cu in C5H7CuO2, bonded to 2 O, and to O of the surface", "atoms_like_it_with_itself": 1, "bond_lengths_ang": {"O": [1.85, 1.89], "surface O": [1.79]}, "height_over_the_clean_face's_outermost_heavy_atom_ang": 1.1, "doubt": "Its energy was slow to settle, probably as electrons drifted into a level that the hole pulls down. So every functional's value may include some or all of that transfer, and a measured line may be split, or lie higher. The atom has a moment, so its measured line is split by the hole's spin, and this is only about the mean of those parts.", "binding_energy_eV": {"r²SCAN": 939.38, "HSE06": 940.05, "PBEsol": 939.1}, "shifts": [{"from": "free Cu(hfac)(vtms)'s Cu bonded to 2 O and 2 C", "eV": {"r²SCAN": -0.3, "HSE06": 0.38, "PBEsol": -0.61}, "initial-state_part_in_r²SCAN_eV": 1.42, "final-state_part_in_r²SCAN_eV": -1.72}], "in_r²SCAN": {"bader_charge_without_and_with_the_hole_e": [1.17, 1.43], "species'_gain_of_bader_electrons_with_the_hole": 0.38, "moment_without_and_with_the_hole_muB": [0.63, 0.03], "correction_for_the_hole's_images_already_included_eV": 2.15}}, {"line": "O 1s", "atom": "O2", "which_is": "O in C5H7CuO2, bonded to C and Cu", "atoms_like_it_with_itself": 2, "bond_lengths_ang": {"C": [1.27], "Cu": [1.85]}, "height_over_the_clean_face's_outermost_heavy_atom_ang": 2.5, "binding_energy_eV": {"r²SCAN": 537.93, "HSE06": 537.93, "PBEsol": 537.96}, "shifts": [{"from": "the substrate's own line", "eV": {"r²SCAN": -0.04, "HSE06": -0.02, "PBEsol": 0.02}, "initial-state_part_in_r²SCAN_eV": 0.81, "final-state_part_in_r²SCAN_eV": -0.85}, {"from": "free H2O's O bonded to 2 H", "eV": {"r²SCAN": -1.97, "HSE06": -1.97, "PBEsol": -1.94}, "initial-state_part_in_r²SCAN_eV": 1.4, "final-state_part_in_r²SCAN_eV": -3.37}], "in_r²SCAN": {"bader_charge_without_and_with_the_hole_e": [-1.14, -0.7], "species'_gain_of_bader_electrons_with_the_hole": 0.25, "range_of_the_like_atoms'_initial-state_shifts_from_this_one_eV": [0.0, 0.08], "correction_for_the_hole's_images_already_included_eV": 2.27}}, {"line": "C 1s", "atom": "C3", "which_is": "C in C5H7CuO2, bonded to O and 2 C", "atoms_like_it_with_itself": 2, "bond_lengths_ang": {"O": [1.28], "C": [1.39, 1.5]}, "height_over_the_clean_face's_outermost_heavy_atom_ang": 1.9, "binding_energy_eV": {"r²SCAN": 292.92, "HSE06": 293.16, "PBEsol": 292.82}, "shifts": [{"from": "free CH4's C bonded to 4 H", "eV": {"r²SCAN": 2.08, "HSE06": 2.32, "PBEsol": 1.98}, "initial-state_part_in_r²SCAN_eV": 4.19, "final-state_part_in_r²SCAN_eV": -2.11}], "in_r²SCAN": {"bader_charge_without_and_with_the_hole_e": [0.69, -0.39], "species'_gain_of_bader_electrons_with_the_hole": 0.2, "correction_for_the_hole's_images_already_included_eV": 2.26}}, {"line": "C 1s", "atom": "C4", "which_is": "C in C5H7CuO2, bonded to 3 H and C", "atoms_like_it_with_itself": 2, "bond_lengths_ang": {"H": [1.09, 1.09, 1.09], "C": [1.5]}, "height_over_the_clean_face's_outermost_heavy_atom_ang": 1.6, "binding_energy_eV": {"r²SCAN": 290.9, "HSE06": 290.93, "PBEsol": 290.86}, "shifts": [{"from": "free CH4's C bonded to 4 H", "eV": {"r²SCAN": 0.06, "HSE06": 0.09, "PBEsol": 0.02}, "initial-state_part_in_r²SCAN_eV": 1.53, "final-state_part_in_r²SCAN_eV": -1.47}], "in_r²SCAN": {"bader_charge_without_and_with_the_hole_e": [0.02, -1.13], "species'_gain_of_bader_electrons_with_the_hole": 0.12, "range_of_the_like_atoms'_initial-state_shifts_from_this_one_eV": [0.0, 0.15], "correction_for_the_hole's_images_already_included_eV": 2.24}}, {"line": "C 1s", "atom": "C5", "which_is": "C in C5H7CuO2, bonded to H and 2 C", "atoms_like_it_with_itself": 1, "bond_lengths_ang": {"H": [1.08], "C": [1.39, 1.4]}, "height_over_the_clean_face's_outermost_heavy_atom_ang": 2.8, "binding_energy_eV": {"r²SCAN": 290.22, "HSE06": 290.25, "PBEsol": 290.27}, "shifts": [{"from": "free CH4's C bonded to 4 H", "eV": {"r²SCAN": -0.62, "HSE06": -0.59, "PBEsol": -0.57}, "initial-state_part_in_r²SCAN_eV": 1.44, "final-state_part_in_r²SCAN_eV": -2.06}], "in_r²SCAN": {"bader_charge_without_and_with_the_hole_e": [0.06, -1.28], "species'_gain_of_bader_electrons_with_the_hole": 0.18, "correction_for_the_hole's_images_already_included_eV": 2.3}}, {"line": "O 1s", "atom": "O6", "which_is": "surface O bonded to Si, and to Cu of the species", "atoms_like_it_with_itself": 1, "bond_lengths_ang": {"Si": [1.59], "species Cu": [1.79]}, "height_over_the_clean_face's_outermost_heavy_atom_ang": -0.2, "binding_energy_eV": {"r²SCAN": 536.08, "HSE06": 536.13, "PBEsol": 536.12}, "shifts": [{"from": "the substrate's own line", "eV": {"r²SCAN": -1.9, "HSE06": -1.82, "PBEsol": -1.82}, "initial-state_part_in_r²SCAN_eV": -1.08, "final-state_part_in_r²SCAN_eV": -0.82}], "in_r²SCAN": {"bader_charge_without_and_with_the_hole_e": [-1.43, -0.82], "correction_for_the_hole's_images_already_included_eV": 2.1}}], "agreement_of_the_functionals": {"shifts_whose_sign_they_agree_on": 4, "shifts_whose_sign_they_disagree_on": 1, "other_shifts_within_0.1_eV_of_zero_in_one_or_more": 2, "their_mean_span": "0.23 eV, or 23% of the shifts' mean size"}, "clean_face's_top_atoms'_binding_energies_in_r²SCAN_eV": ["O bonded to H and Si, 0.3 Å deep: 538.52", "O bonded to 2 Si, 1.3 Å deep: 538.13", "O bonded to 2 Si, 1.9 Å deep: 538.04", "O bonded to 2 Si, 2.9 Å deep: 537.98"], "structure": {"about": "In Å, with z along the outward normal. The atoms with lines are numbered, and the rest of the species and the slab's nearest atoms follow.", "cell_ang": [[12.857, 0.0, 0.0], [-2.052, 12.692, 0.0], [0.0, 0.0, 23.0]], "atoms": ["Cu1 0.00 0.00 0.00", "O2 0.97 -0.50 1.49", "C3 1.29 2.34 0.86", "C4 1.60 3.78 0.59", "C5 2.03 1.60 1.78", "O6 -1.24 -0.38 -1.24", "O 0.32 1.86 0.17", "C 1.83 0.25 2.06", "C 2.67 -0.43 3.09", "H 2.34 4.17 1.28", "H 1.98 3.87 -0.43", "H 0.69 4.38 0.64", "H 2.83 2.11 2.30", "H 3.25 0.27 3.68", "H 3.36 -1.11 2.58", "H 2.04 -1.04 3.74", "Si -1.36 -0.92 -2.73", "H -0.93 2.78 -0.55", "O 2.26 -0.10 -1.10", "O -0.49 -2.28 -2.94", "O -0.82 0.18 -3.82", "O -2.87 -1.35 -3.12", "O -1.62 3.33 -0.98", "O 2.54 5.09 -3.00", "H 2.48 -1.04 -1.10", "O 0.02 4.97 -2.34", "O 1.20 1.59 -2.80", "O 3.77 1.72 -2.36", "O 4.36 6.12 -1.34", "Si -0.01 1.57 -3.89", "Si 1.08 5.72 -3.30", "Si 4.10 5.46 -2.81"]}, "run_times": ["the ground state of a slab in VASP, in PBEsol and then r²SCAN and then HSE06, with its answer to a field (126 atoms): 2,694 s on 16 vCPUs (AMD EPYC).", "a core hole of a slab in VASP, in PBEsol and then r²SCAN and then HSE06, 6 runs (126 atoms): 1,632 to 2,584 s each on 16 vCPUs (AMD EPYC, Intel Xeon)."]}